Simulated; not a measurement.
{"material": "amorphous SiO₂/largely crystalline HfO₂ with an oxide layer of 75% Mg and 25% Pr", "family": "dipole layers between amorphous silica and largely crystalline hafnia", "design": {"dopant": "Mg", "codopant": "Pr", "share": 25}, "added_cations_1e14_per_cm2": {"Mg": 5.44, "Pr": 1.81}, "method": "Learned potentials made this structure. NEP89 quenched the two films, and PET-MAD relaxed them, and then, with every mass set to 25 u, melted the middle of the stack at 5000 K, held it at 3200 K for 4.5 ps, cooled it to 1400 K in 9 ps and then to 100 K, and relaxed it. r²SCAN in our DFT code at 500 eV (PAW, Γ point, dipole correction) then relaxed it for up to 12 steps, towards 0.12 eV/Å. Atoms tagged 0 stayed where the potentials put them, and those tagged 2 moved as one body. The undoped stacks' and crystalline oxides' values were calculated beforehand in our DFT code, with the same PAW files. A threshold shift is the vacuum step of a blank, which is the same stack with a layer of HfO₂, less this stack's. The learned potential is poor for open 4f shells, so it melted La in place of Pr, and only the DFT relaxation tells the two apart. There Pr is trivalent, with its 4f electrons held in the core, so their levels are left out of the gap.", "check_against_measurements": "This method missed its check: for six elements, differences between mean shifts were 0.32 V off, where 0.25 was allowed and predicting no change gives 0.44. That supports a large change's direction, and not its size. The other quantities are unchecked. No measured shift was compared for Pr.", "limits": "There is no silicon channel, gate metal or fixed charge, and the layer was put at the interface by hand. The potentials have no explicit long-range electrostatics. PET-MAD's energies favour large dipoles more than r²SCAN's do, so it probably exaggerates differences between layers. The slab's free faces can set its gap. The melt's height is fixed by an assumed volume for each oxide, which the added thickness mostly repeats.", "note": "This is one small glass. Its step scatters from glass to glass by 0.6 to 1.2 V, depending on the layer, so only the mean of many is a prediction. A state's shares are as our DFT code divides it among the atoms, and another division would give other shares.", "caution": "Some of these results are doubtful; see the notes after them.", "zero_of_the_shifts": "The blank only adds HfO₂ to HfO₂, which should shift nothing, yet its vacuum step lies 0.26 ± 0.05 V from that of the stack with no layer, for an unknown cause. So the zero of these shifts is unsure by about that much, and those from the blank were mostly more negative than the measured ones.", "threshold_shift_of_all_cells_V": {"mean": -0.412, "standard_error": 0.072, "cells": 128, "mean_from_the_stack_with_no_layer": -0.147}, "r2SCAN": {"vacuum_step_hafnia_less_silica_eV": -0.187, "slab_gap_eV": 4.273, "highest_filled_state_shares": {"O": 0.95, "Si": 0.0, "Hf": 0.05, "Mg": 0.0, "Pr": 0.0}, "lowest_empty_state_shares": {"O": 0.68, "Si": 0.21, "Hf": 0.04, "Mg": 0.05, "Pr": 0.02}, "threshold_shift_V": -1.674, "largest_force_left_eV_per_angstrom": 0.31, "dopants": {"Mg": {"effective_coordination_number": 4.23, "oxygen_bond_angstrom": 2.016, "share_of_its_oxygens_on_Si": 0.65, "share_of_its_oxygens_on_Hf": 0.52}, "Pr": {"effective_coordination_number": 5.67, "oxygen_bond_angstrom": 2.438, "share_of_its_oxygens_on_Si": 0.36, "share_of_its_oxygens_on_Hf": 0.64}}, "Si_O_Si_bridges": 40, "oxygens_on_one_Si": 16, "O_O_bonds": 0}, "structure_from_the_learned_potentials": {"cell_angstrom": [10.5, 10.5, 28.0], "elements": "O O O O Si O Si O O O O O Si O O Si Si Si O Si Si O O O Si O Si O O Si O O O Si O O O O O Si Si O O Si O O O O O Si Si O O O O O O Si Si O Si O O O Si Si O O Si O O Si O Hf Hf O O O O O O O O O O O O Hf O O Hf Hf O O O Hf Hf O O Hf O Hf Hf O Hf Hf Hf Hf O O Hf O Hf O O O O O O O O O O Hf O O O O Hf Hf Hf Hf O O O O Hf O Hf O O Hf O O O O O Mg Mg Pr O O O O O Pr O Mg Mg Mg Mg", "tags": "01001111001000010100011011110001001000001110110010001011111100011010110121211222221112211222122211121112112111222212111121112122211212222221211111111111111111111", "positions_angstrom": [[7.958, 3.794, 7.547], [6.217, 8.758, 9.949], [5.118, 6.359, 5.246], [9.864, 5.05, 5.996], [2.957, 9.568, 9.513], [0.896, 2.763, 9.698], [2.755, 4.728, 10.778], [5.479, 0.014, 14.688], [9.252, 0.925, 7.698], [0.346, 1.408, 5.565], [4.277, 1.786, 13.448], [6.62, 9.999, 7.56], [1.799, 3.466, 8.509], [5.679, 4.941, 7.335], [5.818, 0.955, 5.388], [10.297, 5.834, 11.329], [1.825, 1.175, 6.242], [6.049, 8.868, 11.544], [1.164, 7.209, 6.453], [4.845, 2.131, 5.938], [5.746, 4.946, 5.703], [6.276, 3.959, 9.568], [5.028, 10.047, 12.045], [1.703, 10.051, 6.248], [1.117, 1.311, 10.424], [3.108, 6.777, 12.897], [6.71, 4.579, 13.919], [6.904, 1.152, 12.712], [5.318, 7.782, 7.576], [0.31, 5.913, 7.027], [3.46, 8.271, 5.902], [2.77, 4.008, 12.23], [8.858, 8.914, 8.727], [5.643, 9.071, 8.51], [3.185, 8.442, 10.679], [2.117, 8.838, 8.327], [7.311, 4.863, 5.238], [4.976, 3.59, 5.186], [1.847, 2.175, 7.53], [2.095, 8.552, 6.728], [8.9, 7.306, 9.203], [0.03, 6.215, 12.903], [5.353, 7.488, 11.962], [9.296, 1.217, 6.068], [8.366, 4.558, 14.044], [3.094, 3.904, 9.39], [4.357, 10.012, 8.827], [9.771, 6.56, 8.053], [7.48, 6.596, 9.334], [6.4, 3.652, 8.019], [5.002, 7.804, 5.976], [8.697, 2.614, 5.492], [9.772, 7.2, 10.578], [8.28, 0.032, 5.519], [0.071, 0.221, 9.838], [8.203, 0.446, 10.457], [3.957, 5.909, 10.535], [9.15, 10.485, 9.114], [5.203, 9.213, 15.681], [1.346, 5.54, 10.725], [6.719, 10.214, 5.923], [3.318, 1.574, 5.665], [5.481, 2.404, 7.448], [1.196, 1.599, 12.001], [8.117, 0.155, 12.11], [8.514, 4.124, 6.05], [2.484, 0.486, 10.082], [6.064, 8.851, 5.298], [5.407, 0.661, 13.162], [7.486, 9.113, 12.222], [1.253, 4.799, 7.76], [3.789, 7.218, 11.55], [6.494, 2.505, 20.99], [9.494, 9.432, 18.294], [7.959, 2.502, 22.383], [0.563, 8.119, 15.05], [5.297, 5.923, 17.076], [1.241, 6.005, 20.993], [1.242, 9.509, 20.99], [1.244, 2.508, 21.0], [9.217, 9.518, 20.792], [4.005, 7.759, 22.749], [4.893, 9.82, 17.126], [4.951, 0.762, 19.265], [5.323, 4.253, 19.151], [6.811, 4.25, 22.812], [3.968, 9.519, 20.794], [1.582, 4.405, 16.416], [10.276, 0.728, 19.1], [4.004, 4.257, 22.76], [5.381, 7.753, 21.283], [7.964, 6.002, 22.382], [1.001, 3.741, 14.375], [1.566, 7.758, 22.802], [9.22, 2.506, 20.801], [5.375, 0.755, 21.282], [6.433, 4.192, 17.343], [2.594, 1.106, 18.362], [7.748, 5.693, 18.043], [0.125, 0.758, 21.285], [3.937, 8.271, 15.242], [6.876, 7.586, 17.683], [3.633, 9.769, 18.612], [6.817, 7.753, 22.808], [4.021, 6.028, 18.649], [1.451, 0.943, 16.61], [7.964, 9.507, 22.379], [3.988, 2.515, 18.716], [8.11, 2.934, 17.431], [10.382, 4.303, 19.139], [2.714, 6.005, 22.379], [6.491, 9.504, 20.993], [2.712, 2.506, 22.387], [9.251, 4.257, 22.756], [1.292, 0.813, 14.594], [1.56, 0.755, 22.811], [2.824, 2.516, 15.763], [9.961, 4.972, 16.242], [1.207, 6.238, 17.36], [6.286, 3.598, 15.216], [9.251, 0.754, 22.757], [2.902, 4.279, 18.074], [2.671, 5.771, 15.298], [9.82, 6.102, 18.211], [6.808, 0.755, 22.808], [2.097, 9.589, 17.038], [4.002, 0.758, 22.756], [1.563, 4.259, 22.814], [0.129, 7.758, 21.28], [9.587, 2.562, 18.659], [2.093, 7.709, 16.242], [0.128, 4.254, 21.288], [10.425, 7.824, 19.145], [9.218, 6.008, 20.796], [9.256, 7.759, 22.749], [3.971, 6.003, 20.796], [2.712, 9.51, 22.377], [3.968, 2.51, 20.801], [5.376, 4.251, 21.287], [8.995, 7.645, 17.025], [6.492, 6.001, 20.997], [2.208, 2.319, 13.541], [5.27, 2.533, 17.245], [5.453, 7.57, 19.162], [6.286, 4.085, 12.485], [7.604, 9.284, 18.436], [9.307, 0.236, 13.157], [1.757, 5.468, 13.451], [7.522, 4.119, 11.046], [9.283, 2.876, 15.12], [6.534, 8.313, 15.823], [6.301, 6.072, 14.328], [9.318, 4.612, 11.117], [0.398, 2.654, 17.05], [10.04, 0.014, 16.522], [9.047, 6.72, 14.715], [3.107, 7.729, 18.214], [10.417, 9.925, 14.547], [4.778, 2.244, 15.417], [4.424, 6.531, 14.47], [5.716, 5.899, 9.282]]}, "structure_after_r2SCAN": {"cell_angstrom": [10.5, 10.5, 28.0], "elements": "O O O O Si O Si O O O O O Si O O Si Si Si O Si Si O O O Si O Si O O Si O O O Si O O O O O Si Si O O Si O O O O O Si Si O O O O O O Si Si O Si O O O Si Si O O Si O O Si O Hf Hf O O O O O O O O O O O O Hf O O Hf Hf O O O Hf Hf O O Hf O Hf Hf O Hf Hf Hf Hf O O Hf O Hf O O O O O O O O O O Hf O O O O Hf Hf Hf Hf O O O O Hf O Hf O O Hf O O O O O Mg Mg Pr O O O O O Pr O Mg Mg Mg Mg", "tags": "01001111001000010100011011110001001000001110110010001011111100011010110121211222221112211222122211121112112111222212111121112122211212222221211111111111111111111", "positions_angstrom": [[7.958, 3.794, 7.547], [6.298, 8.702, 9.893], [5.118, 6.359, 5.246], [9.864, 5.05, 5.996], [2.952, 9.589, 9.513], [0.874, 2.784, 9.659], [2.874, 4.894, 10.644], [5.491, 0.281, 14.269], [9.252, 0.925, 7.698], [0.346, 1.408, 5.565], [4.289, 2.078, 13.096], [6.62, 9.999, 7.56], [1.799, 3.466, 8.509], [5.679, 4.941, 7.335], [5.818, 0.955, 5.388], [10.503, 5.95, 11.186], [1.825, 1.175, 6.242], [6.118, 9.088, 11.455], [1.164, 7.209, 6.453], [4.845, 2.131, 5.938], [5.746, 4.946, 5.703], [6.305, 4.003, 9.549], [5.104, 10.348, 11.662], [1.703, 10.051, 6.248], [1.108, 1.337, 10.382], [3.322, 6.791, 12.874], [6.832, 4.904, 13.645], [6.891, 1.536, 12.414], [5.318, 7.782, 7.576], [0.31, 5.913, 7.027], [3.46, 8.271, 5.902], [2.796, 4.159, 12.07], [8.858, 8.914, 8.727], [5.643, 9.071, 8.51], [3.2, 8.517, 10.711], [2.117, 8.838, 8.327], [7.311, 4.863, 5.238], [4.976, 3.59, 5.186], [1.847, 2.175, 7.53], [2.095, 8.552, 6.728], [8.958, 7.332, 9.222], [0.238, 6.278, 12.752], [5.428, 7.775, 12.034], [9.296, 1.217, 6.068], [8.43, 4.55, 13.791], [3.13, 3.963, 9.313], [4.357, 10.012, 8.827], [9.771, 6.56, 8.053], [7.588, 6.509, 9.475], [6.4, 3.652, 8.019], [5.002, 7.804, 5.976], [8.697, 2.614, 5.492], [9.884, 7.346, 10.552], [8.28, 0.032, 5.519], [0.066, 0.208, 9.847], [8.182, 0.605, 10.295], [4.1, 6.062, 10.448], [9.158, 10.501, 9.083], [4.955, 9.636, 15.335], [1.516, 5.768, 10.502], [6.719, 10.214, 5.923], [3.318, 1.574, 5.665], [5.481, 2.404, 7.448], [1.208, 1.669, 11.933], [8.101, 0.5, 11.954], [8.514, 4.124, 6.05], [2.475, 0.536, 9.996], [6.064, 8.851, 5.298], [5.407, 0.979, 12.783], [7.523, 9.446, 12.154], [1.253, 4.799, 7.76], [3.932, 7.331, 11.548], [6.631, 2.793, 20.569], [9.616, 9.728, 17.855], [8.096, 2.791, 21.962], [0.563, 8.37, 14.741], [5.27, 6.174, 16.6], [1.378, 6.294, 20.572], [1.378, 9.798, 20.569], [1.381, 2.797, 20.579], [9.354, 9.807, 20.371], [4.142, 8.047, 22.328], [4.348, 10.553, 16.503], [5.044, 0.994, 18.836], [5.433, 4.569, 18.716], [6.948, 4.539, 22.391], [4.105, 9.808, 20.372], [1.586, 4.676, 16.263], [10.36, 1.028, 18.67], [4.14, 4.545, 22.338], [5.518, 8.042, 20.862], [8.1, 6.29, 21.96], [1.072, 3.909, 14.212], [1.703, 8.046, 22.381], [9.356, 2.794, 20.38], [5.512, 1.044, 20.861], [6.508, 4.491, 16.866], [2.615, 1.41, 18.134], [7.788, 5.961, 17.648], [0.262, 1.047, 20.864], [3.789, 8.594, 14.886], [6.981, 7.91, 17.308], [3.586, 10.096, 18.314], [6.953, 8.042, 22.387], [4.087, 6.294, 18.239], [1.495, 1.162, 16.395], [8.101, 9.795, 21.958], [4.108, 2.78, 18.31], [8.188, 3.204, 16.926], [10.468, 4.548, 18.727], [2.85, 6.294, 21.958], [6.628, 9.793, 20.572], [2.849, 2.795, 21.966], [9.388, 4.546, 22.335], [1.412, 0.933, 14.389], [1.696, 1.044, 22.39], [2.917, 2.652, 15.547], [10.071, 5.281, 16.023], [1.298, 6.53, 17.212], [6.084, 3.953, 14.783], [9.387, 1.043, 22.336], [2.97, 4.525, 17.821], [2.708, 6.006, 15.195], [9.838, 6.378, 17.935], [6.945, 1.044, 22.387], [1.678, 9.749, 17.058], [4.138, 1.047, 22.334], [1.7, 4.548, 22.393], [0.265, 8.047, 20.859], [9.595, 2.838, 18.25], [2.048, 7.981, 15.981], [0.264, 4.543, 20.867], [10.466, 8.119, 18.776], [9.355, 6.296, 20.375], [9.392, 8.048, 22.328], [4.108, 6.292, 20.375], [2.849, 9.798, 21.956], [4.105, 2.799, 20.38], [5.512, 4.54, 20.866], [9.054, 7.919, 16.65], [6.629, 6.29, 20.576], [2.27, 2.498, 13.392], [5.441, 2.791, 16.895], [5.597, 7.814, 18.76], [6.379, 4.835, 12.138], [7.712, 9.602, 18.022], [9.265, 0.708, 13.025], [1.934, 5.583, 13.363], [7.705, 4.683, 10.744], [9.451, 2.833, 14.773], [6.228, 8.729, 15.684], [6.726, 6.4, 14.311], [9.561, 4.725, 10.879], [0.454, 2.876, 16.719], [9.949, 0.424, 16.092], [9.216, 6.763, 14.474], [3.345, 8.079, 17.741], [10.443, 10.163, 14.256], [4.84, 2.384, 15.135], [4.694, 6.773, 14.609], [5.741, 5.938, 9.238]]}, "notes_on_the_results": {"known_limit": "Where our DFT code holds a lanthanide's 4f shell in the core, it uses pslibrary's PAW files with an added f projector. That projector was set by agreement with VASP, so a repeat in VASP isn't wholly independent. "}, "run_times": ["melt and quench of 2 cells with the learned potential PET-MAD, 64 runs (161 atoms): 2,188 to 4,863 s each on 4 vCPUs (AMD EPYC, Intel Xeon).", "r²SCAN relaxation in our DFT code, 128 runs (161 atoms): 121 to 919 s each on 16 vCPUs (AMD EPYC, Intel Xeon).", "HSE06 single point in our DFT code, 4 runs (161 atoms): 596 to 662 s each on 16 vCPUs (AMD EPYC)."]}